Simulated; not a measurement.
{"formula": "Sr2CuF6", "space_group": "Pba2", "property": "orbital make-up of the electronic states", "method": {"name": "r²SCAN+U (U = 3 eV on Cu), with Löwdin's projections of the states", "program": "our DFT code", "known_error": "In our tests on eleven compounds of Cr to Ni, VASP's U, which acts on other orbitals than our DFT code's, gave the d states 1 to 9 points more of the valence edge, in one made the lowest empty state another band's, and moved the d states' centre up by up to 0.4 eV and the anion's p down by up to 0.6 in the five where those were compared, while another choice of orbitals often changes a share by 10 to 60% of itself."}, "notes": ["Our DFT code projects the states on free atoms' orbitals, made orthogonal by Löwdin's method, and our own script averages over energy, so counts and shares are approximate.", "A shell's centre is the mean energy of the middle 80% of its filled states, over all its element's atoms, and its marks are the means around their 10% and 90% points. Its count includes its share of the bonds, so a formally empty shell has one too.", "What a shell has below the lowest energy that is counted, as in the 2s bands of N, O and F, is left out, so its count can be short.", "Energies are from the valence-band top, and states are counted down to −12 eV. A shell may have gaps between its marks, so its centre is a mean and needn't be a level. Weight in a distant band can pull a mark far out, and the centre too.", "The U lowers the filled states of the shell that it acts on and raises the empty ones, so these figures depend on its size.", "The shares of the highest filled and the lowest empty state are means over any states that are degenerate with them. Those within 0.3 eV can differ, since a flatter band nearby can outweigh that state.", "The rest of the states lies in shells that aren't named, such as most elements' outer s, or in no orbital, as between the atoms. Most metals' empty p shells aren't projected on, so their neighbours' counts and shares take in part of that weight.", "The empty d shell of Sr is projected on for the shares, and not for the counts.", "The d shell of Sr is wide enough to take in part of the neighbours' states, so its weight in the filled states can be too high.", "The remaining notes are on the crystal's structure and ground state.", "In our tests on five chlorides and bromides, the gap in r²SCAN with a U was up to 1.5 eV too narrow. We have tested no fluoride, whose gap may be several eV too narrow.", "r²SCAN+U can choose the wrong magnetic order, or give one to a crystal that really has none.", "With a U, an order of the d orbitals can distort a crystal far more than it really does."], "caution": "The crystal's structure or ground state is in some doubt; see the notes after the results.", "structure": {"cell": {"a": 5.657, "b": 5.795, "c": 16.432}, "sites": [["Sr", "2a", 0, 0, 0], ["Sr", "2a", 0, 0, 0.3229], ["Sr", "2b", 0, 0.5, 0.4991], ["Sr", "2b", 0, 0.5, 0.8238], ["Cu", "2a", 0, 0, 0.6615], ["Cu", "2b", 0, 0.5, 0.1615], ["F", "4c", 0.155, 0.187, 0.5818], ["F", "4c", 0.1555, 0.8134, 0.7411], ["F", "4c", 0.1664, 0.3314, 0.2418], ["F", "4c", 0.1668, 0.3318, 0.0811], ["F", "4c", 0.2428, 0.7486, 0.411], ["F", "4c", 0.249, 0.2444, 0.9118]], "relaxed_in": "r²SCAN+U (U = 3 eV on Cu)", "starting_structure": "a calculated one from the Alexandria database"}, "values": {"filled_shells": {"Cu 3d": {"electrons_per_atom": 9.1, "centre_eV": -2.43, "lower_mark_eV": -4.5, "upper_mark_eV": -0.5}, "F 2p": {"electrons_per_atom": 5.8, "centre_eV": -1.9, "lower_mark_eV": -3.5, "upper_mark_eV": -0.9}}, "shares_within_0.3_eV_of_the_valence_band_top_percent": {"F 2p": 58, "Cu 3d": 39, "Sr 4d": 1, "the rest": 2}, "shares_within_0.3_eV_of_the_conduction_band_bottom_percent": {"Cu 3d": 82, "F 2p": 16, "Sr 4d": 1, "the rest": 2}, "shares_of_the_highest_filled_state_percent": {"Cu 3d": 51, "F 2p": 46, "Sr 4d": 1, "the rest": 2}, "shares_of_the_lowest_empty_state_percent": {"Cu 3d": 82, "F 2p": 16, "the rest": 2}, "other_spins_edge_below_the_valence_band_top_eV": 0.02, "other_spins_edge_above_the_conduction_band_bottom_eV": 3.14, "top_and_bottom_have_opposite_spins": false}, "ground_state": {"method": "r²SCAN+U", "program": "our DFT code", "energy_above_hull_meV_per_atom": 36, "magnetic_order": "ferromagnetic", "kind_of_order_is_decided_in_this_method": false}, "notes_on_the_results": {"notes": ["The remaining notes are on the crystal's structure and ground state.", "The crystal's relaxation began in space group P-4b2 with 36 atoms in the primitive cell, and didn't keep that symmetry.", "Another structure of this formula, a measured one (COD 1534087) in space group Cmce, lies 34 meV per atom below the crystal.", "The magnetic order is undecided, since the lowest states are too close to rank with confidence.", "The electrons with a U may settle in several states, and this is the lowest that a search found in this cell."]}, "run_times": {"this_property": ["Our DFT code, r²SCAN+U single point with density of states, 2 runs (36 atoms, 75 k-points, 400-point k-mesh for the density of states, spin-polarised): 7.9 to 17 min each on 16 vCPUs.", "Of these, the runs added for the analysis of the shells (methods run: r²SCAN+U) used 2.1 vCPU-hours.", "Of these, the runs added for the analysis of the band edges (methods run: r²SCAN+U) used 4.5 vCPU-hours.", "A calculation may also rest on runs that weren't added for it."]}}